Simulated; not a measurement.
{"formula": "K2MgZrMo4O16", "space_group": "C2/m", "property": "refractive index and optical absorption", "method": {"name": "r²SCAN by independent particles, moved to HSE06's gap, without excitons, local fields, phonons or spin–orbit coupling", "program": "dft", "known_error": "In our tests on 54 crystals with direct gaps over 1.2 eV, it missed the refractive index measured below the gap by 3% on average, while Abbe numbers were about a quarter too high, and absorption near the edge was often only half the measured."}, "notes": ["The onsets share the error of HSE06's gap. In our tests on 35 oxides of early transition metals to which it gave over 4 eV, HSE06's gap was always wider than the measured one, mostly an edge of absorption, by 1.0 eV on average.", "Coordinates of k are in the reciprocal axes of the conventional cell.", "The remaining notes are on the crystal's structure and ground state.", "In a wide-gap oxide of Ti, V, Nb, Ta, Mo or W, the gap in r²SCAN is typically 0 to 15% below the measured edge of absorption, by our tests."], "structure": {"cell": {"a": 17.466, "b": 5.783, "c": 10.024, "beta": 125.11}, "sites": [["K", "4i", 0.2438, 0, 0.2563], ["Mg", "2a", 0, 0, 0], ["Zr", "2d", 0, 0.5, 0.5], ["Mo", "4i", 0.1299, 0, 0.8015], ["Mo", "4i", 0.3748, 0, 0.7129], ["O", "4i", 0.0891, 0, 0.9241], ["O", "4i", 0.2499, 0, 0.9254], ["O", "4i", 0.2538, 0, 0.5954], ["O", "4i", 0.4133, 0, 0.5774], ["O", "8j", 0.0857, 0.2489, 0.1669], ["O", "8j", 0.0893, 0.2538, 0.6732]], "relaxed_in": "r²SCAN", "starting_structure": "a calculated one from the Materials Project"}, "values": {"refractive_index_at_long_wavelengths": 1.85, "electronic_permittivity": 3.41, "refractive_index_at_589_nm": 1.89, "refractive_index_at_589_nm_by_polarisation": {"along b": 1.87, "along c": 1.88, "perpendicular to the bc plane": 1.92}, "birefringence_at_long_wavelengths": 0.045, "birefringence_at_589_nm": 0.047, "abbe_number": 28, "onset_of_direct_absorption_at_1_per_μm_eV": 4.99, "onset_above_band_gap_eV": 0.36, "onset_of_direct_absorption_at_10_per_μm_eV": 5.44, "direct_absorption_at_589_nm_per_μm": 0, "efficiency_of_an_ideal_solar_cell_0.5_μm_thick_by_direct_absorption_percent": 0.0}, "ground_state": {"method": "r²SCAN", "program": "dft", "energy_above_hull_meV_per_atom": 1, "magnetic_order": "none"}, "notes_on_the_results": {"notes": ["Every transition is moved up by 1.03 eV, which makes the least direct gap 4.66 eV, as in HSE06. The band gap in HSE06 is 4.63 eV, and without phonons nothing is absorbed between the two. The calculated cell is nearly 2 copies of a smaller one, whose bands it folds together, so the least direct gap here may be an indirect gap of that smaller cell.", "The transition across r²SCAN's least direct gap, at the zone-boundary point k = (0, 0, 0.5) in this cell's folded zone, is weak: its Kane energy 2|p|²/m is 0.02 eV, as a mean over polarisations. The first transition at that point whose mean Kane energy is 1 eV or more lies 1.37 eV higher.", "Direct absorption that is under 1 per μm, but can still matter in a thick piece, begins at the least direct gap of 4.66 eV.", "Some polarisation reaches 1 per μm at 4.96 eV, and at 5.20 eV all of them do, a spread of 0.24 eV. The first polarisation lies at 20° from a and the last at 21° from c, 85° apart.", "Up to 12 eV, the mean ε₂, smoothed by 0.1 eV, has peaks of 6.7 at 6.2 eV and 3.7 at 8.6 eV."]}, "run_times": {"this_property": ["HSE06 single point with band energies (24 atoms, 16 k-points, bands at 3 k-points): 29 s on 16 vCPUs (Intel Xeon).", "r²SCAN single point with independent-particle optics (24 atoms, 45 k-points, 204 bands, k·p interpolation between the k-points): 2.3 min on 4 vCPUs (Intel Xeon).", "r²SCAN single point with independent-particle optics (24 atoms, 45 k-points, 1 k-point for the optics, 71 empty bands): 51 s on 4 vCPUs (Intel Xeon).", "Together these used 20 vCPU-minutes."]}}